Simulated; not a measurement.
{"formula": "VMnNi2", "space_group": "P4/mmm", "property": "magnetocrystalline anisotropy and orbital moments", "method": {"name": "r²SCAN with spin–orbit coupling, in the projected form, by second variation, summed by tetrahedra", "program": "dft", "known_error": "On 20 ferromagnetic metals in our tests, given their measured structures and orders, it had the measured easy direction for 16 and the anisotropy constant within a factor of two for 10, but another order can reverse its sign. r²SCAN has no unique form for spins that can tilt. On 60 random magnets with small cells, in the DFT code but with smearing, older PAW data and coarser k-meshes, the spin–orbit part in its multicollinear form, which we trust less, differed from the projected form's by a median of 21%, and had the other sign for 6. In the projected form, second variation came within 10% of self-consistent runs for 56 of the 58 of those that had both."}, "notes": ["In the calculated order, spins are opposed in all of the Mn–V pairs at 2.53 Å and in none of the Mn–Mn pairs at 3.57 Å. The real crystal's pattern can be another.", "The anisotropy is for 0 K, and includes the dipolar energy. We haven't tested the orbital moments against measurements.", "The remaining notes are on the crystal's structure and ground state.", "r²SCAN can give a metal moments that are too large, or that the real one lacks, and can choose the wrong order."], "values": {"anisotropy_constant_MJ_per_m3": -0.14, "anisotropy_energy_meV_per_magnetic_atom": -0.02, "easy_plane_at_right_angles_to": "c", "direction_is_clear_of_the_k_point_error": true, "field_that_turns_it_out_of_the_plane_T": 0.74, "spin_magnetisation_T": 0.46, "orbital_moments_μB": {"spins along c": {"V": -0.019, "Mn": 0.015, "Ni": 0.021}, "spins along a": {"V": -0.01, "Mn": 0.012, "Ni": 0.02}}}, "structure": {"cell": {"a": 3.574, "c": 3.659}, "sites": [["V", "1a", 0, 0, 0], ["Mn", "1c", 0.5, 0.5, 0], ["Ni", "2e", 0, 0.5, 0.5]], "relaxed_in": "r²SCAN", "starting_structure": "a calculated one from the Alexandria database"}, "ground_state": {"method": "r²SCAN", "program": "dft", "energy_above_hull_meV_per_atom": 0, "magnetic_order": "ferrimagnetic"}, "notes_on_the_results": {"notes": ["Spin–orbit coupling is added to the collinear state by second variation. In r²SCAN the spin moments within atomic spheres are V −1.60, Mn 3.11, Ni 0.33 μB. The magnetic atoms are taken to be those of V and Mn.", "The spins lie in the plane at right angles to c. Along c they cost 0.0199 meV per magnetic atom more, so K = −0.137 MJ/m³, to within about 0.019 from the k-points and how they are summed.", "In meV per magnetic atom, the energy along a less that along c is made of −0.068 from spin–orbit coupling in second variation with smearing, +0.001 from removing the smearing and +0.047 from the dipolar fields between the atoms (without a sample's shape). Half the change in each element's spin–orbit energy is V +0.009, Mn −0.041, Ni −0.036. That splits what two elements cause together equally between them, and would add up to the first part if second order were exact.", "Orbital moments are means over a site's atoms, projected on orthogonalised (Löwdin) atomic orbitals, in second variation, and positive where parallel to the atom's spin.", "As a magnet it has no easy axis, and so no magnetic hardness.", "The dipolar part is summed over the spin density of the run without spin–orbit coupling. It leaves out each atom's field on itself, taking an atom to be all the points that lie nearest to it. With touching spheres as the atoms, it would be +0.049 meV per magnetic atom, in place of +0.047.", "In its projected form, r²SCAN sees the spin density only along the direction that is being tested, so a tilt of the spins away from that direction has no exchange field.", "The finest k-mesh has 6,912 points. The directions' energies are summed on it by tetrahedra, which have no smearing but converge more slowly with the k-mesh. The density, the spin and orbital moments and the elements' shares have a Gaussian smearing of 0.1 eV. The PAW data and the cutoff, of 528 eV, are the defaults of the DFT code."]}, "run_times": {"this_property": ["r²SCAN single point (4 atoms, 864 k-points, spin-polarised): 10 s on 4 vCPUs (Intel Xeon).", "NumPy and SciPy, dipolar sum over the spin density: 2 s on 4 vCPUs (Intel Xeon).", "r²SCAN single point with force-theorem magnetic anisotropy, continued from the converged state (4 atoms, 864 k-points, 6,912-point k-mesh for the non-self-consistent bands, spin-polarised): 86 s on 4 vCPUs (Intel Xeon).", "Together these used 6.5 vCPU-minutes."]}}